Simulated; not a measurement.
{"formula": "RuPS", "space_group": "P2_1/c", "property": "vacancy", "of": {"defect": "Ru vacancy", "charge": 0}, "method": {"name": "r²SCAN supercell, relaxed in a fixed cell", "program": "dft", "known_error": "In 25 pure metals the vacancy's energy was 0.3 eV from the measured one on average and up to 1.1 eV off, and five vacancies other than O's in compounds with a gap were 0.2 to 1.1 eV too low; no alloy or metallic compound was checked, and of magnetic compounds only two oxides, whose O vacancies were 0.3 and 0.9 eV too high."}, "notes": ["It is in a supercell of 72 atoms that repeats every 11.0 Å.", "In the compound the chemical potential of Ru is at most its element's, and wherever it is lower, the vacancy costs less by as much.", "Only the neutral defect was calculated, though in a crystal with a gap a charged one may cost less."], "caution": "The crystal's structure or ground state is in some doubt; see the notes after the results.", "values": {"formation_energy_with_its_atom_put_in_its_element_eV": 4.61, "the_same_with_no_atom_moved_eV": 5.0, "element_as": "hcp Ru (space group P6_3/mmc)", "change_of_net_moment_muB": 0.0}, "structure": {"cell": {"a": 5.747, "b": 5.772, "c": 5.812, "beta": 110.7}, "sites": [["Ru", "4e", 0.226, 0.0023, 0.2073], ["P", "4e", 0.3489, 0.1216, 0.6278], ["S", "4e", 0.1646, 0.6211, 0.309]], "relaxed_in": "r²SCAN", "starting_structure": "a calculated one from the Materials Project"}, "ground_state": {"method": "r²SCAN", "program": "dft", "energy_above_hull_meV_per_atom": 92, "magnetic_order": "none"}, "notes_on_the_results": {"notes": ["Relaxing moves the nearest atoms: 3 S by 0.04 Å inwards on average; 3 P by 0.06 to 0.17 Å outwards.", "Some of its spins oppose each other, with up to 0.2 μB on one atom. The crystal's gap in r²SCAN is 0.69 eV, and the vacancy leaves 2.0 electrons in it, about 0.2 eV above the valence band, and 1.0 empty states in it, about 0.5 eV above the valence band. Further empty levels lie down to about 0.2 eV under the conduction band.", "A learned potential (PET-OMat) gave DFT its first guess, and found no other low minimum by pushing the atoms around this vacancy. Six further starting structures for DFT had a new bond between two of the vacancy's anions, or one anion moved into the empty site. Those gave no clearly lower form. Also relaxed: the same site from a starting structure with bonded anions, 0.21 eV higher (its largest move is Ru's 0.45 Å and its shortest new contact is Ru–Ru at 2.93 Å); the same site from a starting structure with an anion in the empty site, 1.55 eV higher (its largest move is S's 1.85 Å, its shortest new contact is P–S at 2.14 Å and its highest filled level lies about 0.2 eV above the valence band); the same site from a starting structure with an anion in the empty site, 1.63 eV higher (its largest move is S's 2.44 Å, its shortest new contact is P–S at 2.19 Å and its highest filled level lies about 0.4 eV above the valence band).", "The remaining notes are on the crystal's structure and ground state.", "The crystal lies 92 meV per atom above another structure of this formula, one from our own calculations in space group P2_1/c too but with its atoms arranged differently.", "At its size, the gap in r²SCAN is typically 20 to 40% too narrow, by our tests, and can be under half the real one."]}, "run_times": {"this_property": ["The learned potential PET-OMat, relaxations of a supercell with a vacancy (71 atoms, 1 defect position): 65 s on 16 vCPUs (AMD EPYC).", "r²SCAN relaxation in a fixed cell, 12 runs (12 k-points): from 48 s (72 atoms, 5 steps) to 4.0 min (71 atoms, spin-polarised, 8 steps) on 16 vCPUs, summing to 25 min.", "r²SCAN single point, 17 runs: from 8 s (12 atoms, 288 k-points) to 5.5 min (71 atoms, 48 k-points, spin-polarised) on 16 vCPUs, summing to 30 min.", "r²SCAN single point (12 atoms, 72 k-points): 10 s on 4 vCPUs (Intel Xeon).", "Together these used 15 vCPU-hours.", "Its runs, timed or not, include those on the perfect crystal, but not any shared ones behind its element's energy."]}}